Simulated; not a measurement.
{"formula": "NaAg2TcCl8", "space_group": "P2/m", "property": "orbital make-up of the electronic states", "method": {"name": "r²SCAN+rVV10, with Löwdin's projections of the states", "program": "our DFT code", "known_error": "In our tests on 61 crystals, our DFT code and VASP agreed within 0.05 eV on a centre and 1 point on a share nine times in ten, but another choice of orbitals often changes a share by 10 to 60% of itself, and typically moves a centre by 0.1 eV, or by 0.3 for an early metal's d and 0.7 for a metal's p."}, "notes": ["Our DFT code projects the states on free atoms' orbitals, made orthogonal by Löwdin's method, and our own script averages over energy, so counts and shares are approximate.", "A shell's centre is the mean energy of the middle 80% of its filled states, over all its element's atoms, and its marks are the means around their 10% and 90% points. Its count includes its share of the bonds, so a formally empty shell has one too.", "Energies are from the Fermi level, and states are counted down to −12 eV, or −17 for Cl 3p. A shell may have gaps between its marks, so its centre is a mean and needn't be a level. Weight in a distant band can pull a mark far out, and the centre too.", "Densities of states are of both spins, and are converged to about 5%, except beside narrow peaks and in dips. Those at the Fermi level are averaged over about 0.1 eV, so beside a steep edge they take in its tail.", "The rest of the states lies in shells that aren't named, such as most elements' outer s, or in no orbital, as between the atoms. Most metals' empty p shells aren't projected on, so their neighbours' counts and shares take in part of that weight.", "The remaining notes are on the crystal's structure and ground state.", "Without a U, r²SCAN+rVV10 can turn an insulating oxide or halide with moments into a metal.", "r²SCAN+rVV10 can give a metal moments that are too large, or that the real one lacks, and can choose the wrong order."], "values": {"filled_shells": {"Ag 4d": {"electrons_per_atom": 9.7, "centre_eV": -2.78, "lower_mark_eV": -4.3, "upper_mark_eV": -1.0}, "Tc 4d": {"electrons_per_atom": 5.1, "centre_eV": -3.58, "lower_mark_eV": -5.2, "upper_mark_eV": -0.9}, "Cl 3p": {"electrons_per_atom": 5.4, "centre_eV": -2.94, "lower_mark_eV": -4.8, "upper_mark_eV": -1.1}}, "states_at_the_fermi_level_per_eV_per_atom": 0.21, "mean_states_per_eV_per_atom_in_ranges_from_the_fermi_level": {"−1.5 to 0 eV": 0.63, "−0.3 to 0 eV": 0.14, "0 to 0.3 eV": 0.28, "0 to 1.5 eV": 0.22}, "shares_at_the_fermi_level_percent": {"Cl 3p": 58, "Ag 4d": 37, "Tc 4d": 3, "the rest": 2}, "states_at_the_fermi_level_per_eV_per_atom_of_its_element": {"Ag 4d": 0.46, "Tc 4d": 0.078, "Cl 3p": 0.18}}, "structure": {"cell": {"a": 6.152, "b": 7.607, "c": 6.642, "beta": 114.67}, "sites": [["Na", "1a", 0, 0, 0], ["Ag", "2k", 0, 0.228, 0.5], ["Tc", "1b", 0, 0.5, 0], ["Cl", "2m", 0.2654, 0, 0.7569], ["Cl", "2n", 0.2106, 0.5, 0.7697], ["Cl", "4o", 0.2606, 0.2841, 0.2286]], "relaxed_in": "r²SCAN+rVV10", "starting_structure": "a calculated one from the Alexandria database"}, "ground_state": {"method": "r²SCAN+rVV10", "program": "our DFT code", "energy_above_hull_meV_per_atom": 29, "magnetic_order": "antiferromagnetic"}, "notes_on_the_results": {"notes": ["Within 1.5 eV of the Fermi level the density of states, per eV and atom and averaged over about 0.1 eV, is highest (1.48) at the lower end of that range. Unaveraged, it is under 0.002, as in a gap or a very light band, from about +0.21 to +1.01 eV.", "The remaining notes are on the crystal's structure and ground state.", "The ground state's Fermi level lies about 0.2 eV below a gap of about 0.9 eV, with 2 holes between them for every 24 atoms."]}, "run_times": {"this_property": ["Our DFT code, r²SCAN+rVV10 single point with density of states (24 atoms, 120 k-points, 540-point k-mesh for the density of states, spin-polarised): 3.0 min on 16 vCPUs (Intel Xeon)."]}}